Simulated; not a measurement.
{"what": "Decomposition of HF in the gas", "formula": "HF", "about": "The first step by which one uncharged molecule falls into two, in the gas, which competes with atomic layer deposition. Routes of several steps, chains of radicals, reactions between molecules and those on surfaces weren't searched, and any of them can be far faster. The molecule is a precursor, a co-reactant or a possible by-product of a cycle that deposits a conductor, and may never have been made. Formulas show which atoms are joined, and no multiple bonds.", "method": {"program": "The DFT code, in Gaussian basis sets, with all electrons and scalar relativity (X2C), but for the values that are marked as in plane waves.", "search": "The learned potential OrbMol-v2 searched each species' shapes, conformers and spins. It also ranked the breaking of every bond outside a ring, and the usual eliminations, in which an atom or group moves through a ring of up to six to another that then leaves. It sought the saddles of up to six with low products. DFT followed the loss of each ligand from a metal, and what the potential found likeliest of the rest. Retro-ene steps, those that break two bonds of a ring, and most within one alkyl group weren't searched.", "structures": "The lowest few forms of each low spin, and the saddles, were relaxed in PBE0-D3(BJ), which also gave the harmonic vibrations. That used x2c-TZVPPall on C and H, and the energies' basis on other atoms.", "energies": "Single points on those structures, each with a search for lower electronic states, in x2c-TZVPPall (quadruple zeta from K on) with added diffuse functions, and with no counterpoise correction. Open shells are unrestricted, and so is a singlet where that lowers it. Each species has the spin that is lowest in ωB97M-V, which is the main method, and a saddle has the molecule's. ωB97M(2) is a double hybrid, which can fail badly for a partly filled d shell.", "CCSD(T)": "On restricted Hartree–Fock orbitals, in x2c-TZVPPall, plus MP2's change on going to x2c-QZVPPall with added diffuse functions. Hf to Hg instead have cc-pwCVTZ-PP and cc-pwCVQZ-PP, with core potentials. The valence is correlated, with any shells just under it. It isn't extrapolated to a complete basis.", "plane_waves": "Four functionals that are used on metals' surfaces are shown for comparison, and enter no rate. They are PAW single points on the same structures and spins, with 10 Å or more between periodic images, and cutoffs centred on 510 or 570 eV. RPBE has no dispersion, and optB88-vdW is close kin to rev-vdW-DF2, so their agreement shows little.", "thermal_terms": "An ideal gas of rigid rotors with unscaled harmonic vibrations, in one conformer. The entropy of modes under about 100 cm⁻¹ is damped by Grimme's formula. All the methods share these terms, and the spin–orbit shift.", "charges_and_bond_orders": "Intrinsic charges come from the DFT code's own form of intrinsic atomic orbitals, and bond orders are Wiberg–Mayer indices in similar orbitals.", "rates": "A channel with a saddle has transition-state theory's rate, with no tunnelling. One without is a rough ceiling, as no path was calculated: the equilibrium constant, times the rate at which its products would rejoin at every collision of hard spheres 5 Å across. That ceiling and kT/h cap every channel. A barrier to rejoining, a change of spin or the need to line up can make the real rate lower by powers of ten. Each is then slowed to 100 Pa of N2 by Lindemann and Hinshelwood's formula, with strong collisions and harmonic states. They're forward rates alone, and an error of 10 kJ/mol changes one 8-fold at 300 °C. The shared entropies' error can be tenfold too, and isn't in the spread."}, "check_against_measurements": "On 36 measured main-group bond enthalpies (nearly all to H, halogens or alkyls, and none of them to Ga or In), ωB97M-V is off by a mean of 10 kJ/mol (3.1%), and passes the marks that were set beforehand. Those had too few cases like this molecule's fastest channel to check it. Against 5 measured rates of silanes' and aluminium alkyls' eliminations at high pressure, the rates were off by a mean factor of 18.1 in ωB97M-V, 19.8 in PBE0-D3(BJ) and 86.0 in r²SCAN-D4. As free-energy barriers, in ωB97M-V, 8 differences between them of over 0.2 eV (0.68 on average) were 29% off, and 100% had the right sign. So ωB97M-V missed our pass mark (tenfold, with differences under 50% off and 85% right in sign). No transition metal's rate was checked, nor the slowing at low pressure.", "searched": {"starts_of_the_molecule": 8, "channels_ranked_by_the_learned_potential": 1, "saddles_sought": 0, "saddles_that_it_found": 0}, "channels": [{"reaction": "HF → F + H", "how": "a covalent bond breaks", "products_less_the_molecule": {"enthalpy_at_298_K_kJ_per_mol": {"ωB97M-V": 562.2, "PBE0-D3(BJ)": 550.3, "r²SCAN-D4": 555.9, "ωB97M(2)": 560.9, "CCSD(T)": 566.2}, "agreement": "They agree on its sign, and span 16 kJ/mol, or 3% of ωB97M-V's.", "the_same_in_plane_waves": {"rev-vdW-DF2": 587.1, "r²SCAN+rVV10": 557.4, "optB88-vdW": 577.1, "RPBE": 553.2}, "spin–orbit_shift_within_those_kJ_per_mol (only degenerate radicals' and atoms' first-order lowering)": -1.7, "PBE0-D3(BJ)_entropy_at_298_K_and_1_bar_J_per_mol_K": 100}, "ceiling_on_the_forward_rate_at_300_°C": {"log10_per_s_in_100_Pa_of_N2": {"ωB97M-V": -43.9, "PBE0-D3(BJ)": -42.8, "r²SCAN-D4": -43.3, "ωB97M(2)": -43.7, "CCSD(T)": -44.2}, "in_ωB97M-V": {"at_high_pressure": {"log10_per_s": -35.3, "Arrhenius_energy_kJ_per_mol": 564, "log10_of_the_prefactor_per_s": 16.0}, "log10_of_the_share_of_10_Pa_of_this_reactant_that_this_step_alone_would_split_at_equilibrium": -20.9}}}], "these_channels_together": {"conditions": "10 Pa of the vapour in 100 Pa of N2. In ωB97M-V at 300 °C the fastest is HF → F + H, which has only a ceiling. It's for single molecules, with no oligomer counted.", "fastest_of_them_at_300_°C": "the same in every method", "log10_of_the_ceiling_on_the_forward_rate_per_s": {"100 °C": {"ωB97M-V": -71.0, "PBE0-D3(BJ)": -69.4, "r²SCAN-D4": -70.2, "ωB97M(2)": -70.9, "CCSD(T)": -71.6}, "200 °C": {"ωB97M-V": -54.6, "PBE0-D3(BJ)": -53.3, "r²SCAN-D4": -53.9, "ωB97M(2)": -54.4, "CCSD(T)": -55.0}, "300 °C": {"ωB97M-V": -43.9, "PBE0-D3(BJ)": -42.8, "r²SCAN-D4": -43.3, "ωB97M(2)": -43.7, "CCSD(T)": -44.2}, "400 °C": {"ωB97M-V": -36.3, "PBE0-D3(BJ)": -35.4, "r²SCAN-D4": -35.9, "ωB97M(2)": -36.2, "CCSD(T)": -36.7}}, "spread_across_methods_in_powers_of_ten": {"100 °C": 2.2, "200 °C": 1.7, "300 °C": 1.4, "400 °C": 1.2}, "°C_at_which_the_ceiling_on_the_forward_rate_reaches_0.01_per_s": {"ωB97M-V": "over 800", "PBE0-D3(BJ)": "over 800", "r²SCAN-D4": "over 800", "ωB97M(2)": "over 800", "CCSD(T)": "over 800"}, "°C_at_which_HF → F + H_alone_would_split_1%_of_10_Pa_of_its_reactant_at_equilibrium": {"ωB97M-V": "over 800", "PBE0-D3(BJ)": "over 800", "r²SCAN-D4": "over 800", "ωB97M(2)": "over 800", "CCSD(T)": "over 800"}}, "species": [{"species": "HF", "spin_in_ωB97M-V": "singlet", "in_PBE0-D3(BJ)": {"bond_lengths_Å": {"F–H": [0.92]}, "dipole_moment_D": 1.8, "highest_filled_level_eV": -11.82, "orbital_gap_eV": 11.44, "zero_point_energy_kJ_per_mol": 24.8, "entropy_at_298_K_J_per_mol_K": 174, "atoms_Å": "F 0.000 0.000 0.000; H -0.915 -0.015 -0.076"}}, {"species": "F", "spin_in_ωB97M-V": "doublet"}, {"species": "H", "spin_in_ωB97M-V": "doublet"}], "relaxed_again_in_plane_waves": {"method": "From the same search, relaxed in rev-vdW-DF2 with the spin held, and with vibrations by finite differences. Its entropy is harmonic, at 1 bar, with softer modes raised to 50 cm⁻¹.", "species": [{"species": "HF", "in_rev-vdW-DF2": {"spin": "singlet", "entropy_at_298_K_J_per_mol_K": 174, "wavenumbers_cm⁻¹_(imaginary_as_negative)": "3949"}}]}, "run_times": ["search over shapes, conformers and spins, with the learned potential OrbMol-v2 (2 atoms): 10 s on 4 vCPUs (AMD EPYC).", "rev-vdW-DF2 relaxations and vibrations in plane waves, in the DFT code (2 atoms): 60 s on 8 vCPUs (AMD EPYC).", "single points in four functionals in plane waves, in the DFT code, 4 runs (1 to 2 atoms): 35 to 71 s each on 8 vCPUs (AMD EPYC).", "PBE0-D3(BJ) relaxations and vibrations, in the DFT code, 3 runs (1 to 2 atoms): 3 to 5 s each on 4 vCPUs (AMD EPYC).", "single points in four functionals, with PBE0's charges and bond orders, in the DFT code, 3 runs (1 to 2 atoms): 4 to 7 s each on 4 vCPUs (AMD EPYC).", "survey of the ways to fall apart, with the learned potential OrbMol-v2 (2 atoms): 22 s on 4 vCPUs (AMD EPYC).", "CCSD(T) in a triple-zeta basis, and MP2 in a quadruple-zeta one, in the DFT code, 3 runs (1 to 2 atoms): 2 to 4 s each on 4 vCPUs (AMD EPYC)."]}